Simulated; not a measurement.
{"material": "Al0.75Sc0.25N with O on 12.5% of the anion sites and compensating vacancies on 4.17% of the cation sites, stress-free", "series": ["Wurtzites with 6 O on anion sites and 2 cation vacancies, in a cell of 48 formula units, stress-free: the host changes", "Al0.75Sc0.25N with 3n O on anion sites and n cation vacancies, in a cell of 48 formula units, stress-free: the number n changes"], "method": "Plane-wave PAW DFT in our DFT code, with static nuclei, in a neutral periodic cell of 48 formula units, Al34Sc12N42O6. Structures were searched with the learned potential PET-MAD, which also proposed the steps, and relaxed on r²SCAN+rVV10's forces at the k-point (¼, ¼, ¼). Values in r²SCAN, PBEsol and LDA are each relaxed again in that functional, on its own lattice, and HSE06's are single points on the r²SCAN+rVV10 structures. Energies, gaps and charges are taken on four k-points that include Γ, after a search for lower electronic states, which also tries spin in the main method, and in the others if the gap is narrow. A gap is between the last filled and the first empty level there, a defect's included. The smooth cutoff is centred at 570 eV, or 510 eV in HSE06. The cell's size and c/a are free, and it keeps its hexagonal shape. The cations are in one fixed quasi-random arrangement. Coordinations are Hoppe's effective ones, with their weighted bond lengths. The dopants' and vacancies' sites aren't searched again in the reversed state, so it can differ in energy. Uniform reversal is a climbing elastic band on which the columns of atoms along c are held in step. The atoms are otherwise free. A barrier is its top over the starting state. That top wasn't tested for a second unstable direction, so a lower way may lie beside it. The polarisation is half the charge that a reversal moves along c, by Berry phases. Those phases, and the images' and the reversed state's energies, are at (¼, ¼, ¼). The steepest slope is the field along c at which the band's own path would run downhill throughout. Nothing is relaxed in a field, so it only estimates the intrinsic coercive field. Real films switch by nuclei and moving walls, at lower fields. The free path holds no atoms, and its barrier depends on the cell's size. It was searched with PET-MAD, on which its way between the saddles rests. The other methods have only the saddle that is highest in the main one.", "known_errors": ["The checks against measurements give mean differences, for r²SCAN+rVV10 unless another method is named. Our marks were set beforehand. A value's is in brackets, and changes between compositions or stresses have to be within 50% of their size, with 80% going the right way.", "The polarisation, against the remanent one of AlScN, AlBN, AlYN, AlGdN, GaScN and ZnMgO films: 7% off on 15 values (mark 10%); the changes are 37% off; 6 of 6 go the right way. This met our marks.", "The steepest slope of a uniform reversal's energy against its polarisation, in stress-free cells, against alloy films' coercive fields: 4.0 times as large on 9 values (mark 50%). This missed our marks. In clamped AlScN it's 6 times. Films switch by nuclei and moving walls.", "That slope's relative changes, against those of coercive fields: the changes are 39% off; 12 of 14 go the right way. This met our marks.", "Barriers have no measured values. Other dopants weren't checked, nor the effects of vacancies.", "VASP's r²SCAN+rVV10 differs by 1% on 6 barriers (of 228 meV per formula unit on average).", "In undoped crystals, on 24 barriers (of 409 meV per formula unit on average), the differences from the RPA are 3% for r²SCAN+rVV10, 4% for r²SCAN, 8% for PBEsol, 4% for LDA and 2% for HSE06.", "The free path is searched twice, the second time harder, and the lower sound one is kept. ", "Our DFT code warns that the Berry phases' mesh is coarse, but 2×2×4 k-points changed 7 polarisations by 0.2% at most.", "Another quasi-random arrangement of the dopants changed 12 uniform barriers by 4% on average, and 19 meV per formula unit at most."], "starting_state": {"r²SCAN+rVV10": {"a_A": 3.228, "c_A": 4.973, "c_over_a": 1.54, "mean_u": 0.3958, "least_and_most_buckling_of_a_column_A": [0.05, 0.66], "volume_per_cation_site_A3": 22.44, "by_element": {"Al": {"coordination": 4.0, "bond_A": 1.887, "bader_charge_e": 2.5}, "Sc": {"coordination": 4.1, "bond_A": 2.076, "bader_charge_e": 1.91}, "N": {"coordination": 3.7, "bond_A": 1.923, "bader_charge_e": -2.33}, "O": {"coordination": 2.8, "bond_A": 1.86, "bader_charge_e": -1.67}}}, "gap_eV": {"r²SCAN+rVV10": 3.24, "HSE06": 4.16}}, "uniform_reversal": {"by the layered hexagonal structure": {"motion": "Each buckled layer flattens, and buckles the other way.", "barrier_meV_per_formula_unit": {"r²SCAN+rVV10": 119.6, "r²SCAN": 129.2, "PBEsol": 89.9, "LDA": 83.9, "HSE06": 120.0}, "polarisation_uC_per_cm2": {"r²SCAN+rVV10": 106.5, "r²SCAN": 106.9, "PBEsol": 105.3, "LDA": 106.3}, "steepest_slope_as_a_field_there_and_back_MV_per_cm": {"r²SCAN+rVV10": [19.1, 15.7], "r²SCAN": [20.4, 17.0], "PBEsol": [14.9, 12.2], "LDA": [14.5, 11.6]}, "reversed_state's_energy_meV_per_formula_unit": {"r²SCAN+rVV10": 23.9, "r²SCAN": 23.6, "PBEsol": 21.6, "LDA": 22.1}, "r²SCAN+rVV10": {"anions'_mean_travel_against_the_cations_A": 1.037, "effective_charge_of_an_anion_over_that_travel_e": -2.88, "images": {"charge_switched_uC_per_cm2": [0.0, 6.5, 16.0, 30.2, 50.4, 77.6, 112.8, 138.6, 164.4, 183.7, 197.4, 206.6, 213.0], "energy_meV_per_formula_unit": [0.0, 7.6, 31.3, 67.6, 102.4, 115.8, 114.0, 119.4, 107.1, 78.5, 49.5, 30.5, 23.9], "largest_force_left_eV_per_A": 0.03}}, "top": {"r²SCAN+rVV10": {"a_A": 3.374, "c_A": 4.329, "c_over_a": 1.283, "mean_u": 0.5274, "least_and_most_buckling_of_a_column_A": [-0.16, 0.1], "volume_per_cation_site_A3": 21.35, "by_element": {"Al": {"coordination": 4.2, "bond_A": 1.927, "bader_charge_e": 2.52}, "Sc": {"coordination": 4.7, "bond_A": 2.097, "bader_charge_e": 1.9}, "N": {"coordination": 4.2, "bond_A": 1.966, "bader_charge_e": -2.34}, "O": {"coordination": 3.2, "bond_A": 1.915, "bader_charge_e": -1.67}}}, "gap_eV": {"r²SCAN+rVV10": 2.53, "HSE06": 3.45}}}}, "lowest_free_path_found": {"search": "PET-MAD relaxed 10 paths, towards 1 reversed state. The one that was kept, by its r²SCAN+rVV10 top, began as the route by the layered hexagonal structure, taken by single columns. It has 19 high summits in PET-MAD, of which r²SCAN+rVV10 refined 1.", "barrier_meV_per_formula_unit": {"r²SCAN+rVV10": 69.4, "r²SCAN": 68.3, "PBEsol": 65.7, "LDA": 67.1, "HSE06": 67.9}, "r²SCAN+rVV10": {"barrier_eV_per_cell": 3.33, "barrier_over_the_lowest_uniform_one": 0.58, "columns_at_the_top": {"under a fifth of the way": 9, "on their way": 2, "over four fifths of the way": 13}}, "top": {"r²SCAN+rVV10": {"a_A": 3.244, "c_A": 4.955, "c_over_a": 1.527, "mean_u": 0.5172, "least_and_most_buckling_of_a_column_A": [-0.63, 0.65], "volume_per_cation_site_A3": 22.58, "by_element": {"Al": {"coordination": 3.9, "bond_A": 1.883, "bader_charge_e": 2.5}, "Sc": {"coordination": 4.2, "bond_A": 2.083, "bader_charge_e": 1.91}, "N": {"coordination": 3.7, "bond_A": 1.919, "bader_charge_e": -2.33}, "O": {"coordination": 2.8, "bond_A": 1.875, "bader_charge_e": -1.69}}}, "gap_eV": {"r²SCAN+rVV10": 3.06, "HSE06": 4.0}}}, "changes": {"from": "AlN with Sc on 25% of the cation sites, stress-free", "the barrier to uniform reversal by the layered hexagonal structure, in meV per formula unit": {"r²SCAN+rVV10": 2.2, "r²SCAN": 2.4, "PBEsol": 4.5, "LDA": 4.1, "HSE06": 4.7, "methods_agree_on_the_sign": "yes"}, "the barrier on the lowest free path found, in meV per formula unit": {"r²SCAN+rVV10": -5.8, "r²SCAN": -4.9, "PBEsol": -5.7, "LDA": -6.3, "HSE06": -4.4, "methods_agree_on_the_sign": "yes"}, "the polarisation that reverses by the layered hexagonal structure, in μC/cm²": {"r²SCAN+rVV10": -10.4, "r²SCAN": -10.4, "PBEsol": -10.3, "LDA": -10.3, "methods_agree_on_the_sign": "yes"}}, "r²SCAN+rVV10_structure_at_the_top_by_the_layered_hexagonal_structure": {"cell_A": [[10.123, 0.0, 0.0], [0.0, 11.689, 0.0], [0.0, 0.0, 8.659]], "fractional_positions": {"Al": "0.9949 0.0058 0.9603; 0.1567 0.2533 0.9639; 0.9961 0.1639 0.2191; 0.1594 0.4204 0.2162; 0.9953 0.0054 0.4690; 0.1613 0.2516 0.4609; 0.9945 0.1688 0.7092; 0.1560 0.4150 0.7113; 0.9970 0.4978 0.9564; 0.9998 0.6690 0.2132; 0.1566 0.9123 0.2127; 0.9944 0.4990 0.4723; 0.9922 0.6654 0.7161; 0.1580 0.9213 0.7156; 0.5038 0.4207 0.2127; 0.5010 0.2485 0.4551; 0.3292 0.4988 0.9640; 0.5066 0.7455 0.9566; 0.5019 0.9108 0.2155; 0.5166 0.7524 0.4721; 0.5036 0.9163 0.7134; 0.8346 0.2483 0.9611; 0.6769 0.1619 0.2244; 0.6697 0.9970 0.4617; 0.8325 0.2471 0.4692; 0.6692 0.1626 0.7079; 0.8358 0.4143 0.7124; 0.6734 0.5033 0.9635; 0.8353 0.7515 0.9554; 0.8426 0.9161 0.2232; 0.6725 0.4986 0.4670; 0.8375 0.7523 0.4742; 0.6759 0.6681 0.7115; 0.8346 0.9199 0.7072", "Sc": "0.1568 0.7515 0.9775; 0.3285 0.0018 0.9828; 0.4966 0.2474 0.9852; 0.3325 0.0057 0.4538; 0.3269 0.1690 0.7216; 0.5083 0.4148 0.7228; 0.3309 0.6727 0.2259; 0.3335 0.4880 0.4669; 0.3279 0.6741 0.7101; 0.6736 0.9956 0.9715; 0.8383 0.4114 0.2194; 0.6765 0.6694 0.2195", "N": "0.0031 0.0021 0.2371; 0.9989 0.1672 0.4774; 0.1504 0.4123 0.4768; 0.9933 0.0059 0.7258; 0.1450 0.2577 0.7284; 0.9960 0.1680 0.9845; 0.1598 0.4186 0.9845; 0.0074 0.5124 0.2391; 0.1510 0.7537 0.2115; 0.9986 0.5008 0.7239; 0.9840 0.6571 0.9658; 0.1486 0.9236 0.9674; 0.3280 0.9652 0.2277; 0.3309 0.1863 0.4741; 0.5154 0.4102 0.4771; 0.3317 0.9846 0.7261; 0.5140 0.2421 0.7347; 0.3154 0.1768 0.9665; 0.5024 0.4288 0.9857; 0.3314 0.4877 0.2264; 0.5070 0.7548 0.2410; 0.5132 0.9131 0.4837; 0.3183 0.4953 0.7324; 0.5137 0.7513 0.7230; 0.3422 0.6641 0.9747; 0.5035 0.9030 0.9797; 0.6698 0.9959 0.2359; 0.8357 0.2379 0.2395; 0.6651 0.1628 0.4730; 0.8334 0.4132 0.4858; 0.6715 0.0000 0.7245; 0.8303 0.2477 0.7241; 0.6791 0.1694 0.9932; 0.8366 0.4129 0.9727; 0.6629 0.4960 0.2318; 0.8515 0.7565 0.2433; 0.6757 0.6642 0.4862; 0.8363 0.9181 0.4784; 0.6833 0.5067 0.7323; 0.8363 0.7566 0.7208; 0.6737 0.6687 0.9723; 0.8487 0.9087 0.9856", "O": "0.1317 0.2662 0.2324; 0.9769 0.6536 0.4982; 0.1498 0.9348 0.4964; 0.1445 0.7574 0.7201; 0.5301 0.2624 0.2359; 0.3647 0.6623 0.4803"}}, "run_times": ["one route's r²SCAN+rVV10 relaxations and elastic bands in our DFT code, with starts and steps from PET-MAD (94 atoms): 510 s on 8 vCPUs (AMD EPYC).", "a search for paths with PET-MAD, and its r²SCAN+rVV10 saddles in our DFT code (94 atoms): 2,994 s on 16 vCPUs (Intel Xeon).", "a search for paths with PET-MAD, and its r²SCAN+rVV10 saddles in our DFT code (94 atoms): 9,310 s on 8 vCPUs (AMD EPYC).", "r²SCAN+rVV10 single points in our DFT code, with a search for lower electronic states and Bader charges (94 atoms): 660 s on 8 vCPUs (Intel Xeon).", "the phases, bands and saddle relaxed again in r²SCAN, in our DFT code, with steps from PET-MAD (94 atoms): 573 s on 8 vCPUs (Intel Xeon).", "r²SCAN single points in our DFT code, with a search for lower electronic states (94 atoms): 541 s on 8 vCPUs (Intel Xeon).", "the phases, bands and saddle relaxed again in PBEsol, in our DFT code, with steps from PET-MAD (94 atoms): 386 s on 8 vCPUs (Intel Xeon).", "PBEsol single points in our DFT code, with a search for lower electronic states (94 atoms): 89 s on 8 vCPUs (Intel Xeon).", "the phases, bands and saddle relaxed again in LDA, in our DFT code, with steps from PET-MAD (94 atoms): 569 s on 8 vCPUs (Intel Xeon).", "LDA single points in our DFT code, with a search for lower electronic states (94 atoms): 52 s on 8 vCPUs (AMD EPYC).", "HSE06 single points in our DFT code, with a search for lower electronic states (94 atoms): 35 s on one H100.", "r²SCAN+rVV10 single points in our DFT code, with a search for lower electronic states and Berry phases (94 atoms): 819 s on 8 vCPUs (Intel Xeon).", "r²SCAN single points in our DFT code, with a search for lower electronic states and Berry phases (94 atoms): 282 s on 8 vCPUs (AMD EPYC).", "PBEsol single points in our DFT code, with a search for lower electronic states and Berry phases (94 atoms): 113 s on 8 vCPUs (Intel Xeon).", "LDA single points in our DFT code, with a search for lower electronic states and Berry phases (94 atoms): 92 s on 8 vCPUs (Intel Xeon)."]}